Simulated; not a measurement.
{"material": "amorphous SiO₂/largely crystalline HfO₂ with an oxide layer of 50% Ge and 50% Mo", "family": "dipole layers between amorphous silica and largely crystalline hafnia", "design": {"dopant": "Mo", "codopant": "Ge", "share": 50}, "added_cations_1e14_per_cm2": {"Ge": 3.63, "Mo": 3.63}, "method": "Learned potentials made this structure. NEP89 quenched the two films, and PET-MAD relaxed them, and then, with every mass set to 25 u, melted the middle of the stack at 5000 K, held it at 3200 K for 4.5 ps, cooled it to 1400 K in 9 ps and then to 100 K, and relaxed it. r²SCAN at 500 eV (PAW, Γ point, dipole correction) then relaxed it for up to 12 steps, towards 0.12 eV/Å. Atoms tagged 0 stayed where the potentials put them, and those tagged 2 moved as one body. The undoped stacks' and crystalline oxides' values were calculated beforehand in the DFT code, with the same PAW files. A threshold shift is the vacuum step of a blank, which is the same stack with a layer of HfO₂, less this stack's.", "check_against_measurements": "This method missed its check: for six elements, differences between mean shifts were 0.32 V off, where 0.25 was allowed and predicting no change gives 0.44. That supports a large change's direction, and not its size. The other quantities are unchecked. No measured shift was compared for Ge. No measured shift was compared for Mo.", "limits": "There is no silicon channel, gate metal or fixed charge, and the layer was put at the interface by hand. The potentials have no explicit long-range electrostatics. PET-MAD's energies favour large dipoles more than r²SCAN's do, so it probably exaggerates differences between layers. The slab's free faces can set its gap. The melt's height is fixed by an assumed volume for each oxide, which the added thickness mostly repeats.", "note": "This is one small glass. Its step scatters from glass to glass by 0.6 to 1.2 V, depending on the layer, so only the mean of many is a prediction. A state's shares are as the DFT code divides it among the atoms, and another division would give other shares.", "zero_of_the_shifts": "The blank only adds HfO₂ to HfO₂, which should shift nothing, yet its vacuum step lies 0.26 ± 0.05 V from that of the stack with no layer, for an unknown cause. So the zero of these shifts is unsure by about that much, and those from the blank were mostly more negative than the measured ones.", "threshold_shift_of_all_cells_V": {"mean": -0.362, "standard_error": 0.067, "cells": 127, "mean_from_the_stack_with_no_layer": -0.097}, "r2SCAN": {"vacuum_step_hafnia_less_silica_eV": 0.007, "slab_gap_eV": 2.229, "highest_filled_state_shares": {"Si": 0.0, "O": 0.95, "Hf": 0.04, "Ge": 0.01, "Mo": 0.0}, "lowest_empty_state_shares": {"Si": 0.0, "O": 0.38, "Hf": 0.01, "Ge": 0.01, "Mo": 0.6}, "threshold_shift_V": -1.533, "largest_force_left_eV_per_angstrom": 0.142, "dopants": {"Ge": {"effective_coordination_number": 4.09, "oxygen_bond_angstrom": 1.768, "share_of_its_oxygens_on_Si": 0.2, "share_of_its_oxygens_on_Hf": 0.47}, "Mo": {"effective_coordination_number": 3.83, "oxygen_bond_angstrom": 1.789, "share_of_its_oxygens_on_Si": 0.12, "share_of_its_oxygens_on_Hf": 0.25}}, "Si_O_Si_bridges": 46, "oxygens_on_one_Si": 4, "O_O_bonds": 0}, "structure_from_the_learned_potentials": {"cell_angstrom": [10.5, 10.5, 30.0], "elements": "Si Si O O Si O Si O Si Si O O O O O O Si O O Si O O Si O O O O O Si O O O O Si O O Si Si O O Si O Si Si O O Si Si O O O O O O Si O O O O O O O Si O O Si O Si Si O O Si O O O Hf Hf O Hf Hf O Hf Hf O O O O O O Hf O O O O O O O O O Hf Hf O O O Hf Hf O O O Hf O O O O Hf O Hf O O Hf Hf O Hf Hf Hf Hf O O O O O Hf O Hf O O O O O Hf O O O Hf O O O Ge Mo O O O O O Mo O O Ge Mo O O O Ge O O O Ge O O Mo O O", "tags": "1010111100011110001000011011000000011001111000111010100111000110000100011122122211121221221112212221211211121222212111221211212111222211212111221111111111111111111111111111", "positions_angstrom": [[0.787, 3.875, 11.86], [3.743, 7.962, 6.173], [0.547, 2.673, 17.676], [6.683, 7.696, 8.068], [8.882, 5.452, 11.494], [1.088, 7.73, 9.517], [6.017, 9.261, 13.363], [2.732, 5.647, 9.249], [7.82, 4.75, 7.226], [2.595, 2.684, 7.502], [5.491, 1.182, 6.339], [4.154, 2.611, 12.606], [8.303, 3.924, 11.024], [6.052, 9.291, 14.99], [5.585, 7.795, 12.811], [7.615, 5.301, 8.744], [2.109, 6.927, 8.482], [10.08, 1.79, 8.338], [6.056, 6.706, 10.48], [6.416, 6.373, 8.952], [4.412, 10.348, 8.301], [3.906, 3.559, 7.821], [4.159, 0.345, 6.765], [4.976, 10.463, 12.97], [4.96, 5.241, 12.478], [9.396, 4.462, 7.062], [6.443, 1.844, 11.721], [4.422, 0.802, 10.634], [6.806, 7.455, 6.456], [1.114, 6.364, 7.35], [6.284, 1.548, 8.836], [2.072, 2.208, 8.938], [2.573, 7.153, 5.32], [4.028, 4.717, 8.942], [5.128, 5.672, 8.289], [0.414, 3.48, 10.319], [9.95, 7.873, 9.62], [6.64, 1.864, 7.27], [7.368, 5.939, 6.2], [0.382, 2.473, 12.656], [0.084, 0.991, 12.062], [10.252, 5.039, 12.291], [8.006, 9.936, 11.154], [9.496, 8.738, 6.528], [3.752, 9.564, 5.873], [1.523, 3.654, 6.829], [4.953, 1.305, 12.079], [0.623, 2.08, 9.525], [4.352, 3.988, 10.346], [0.493, 5.216, 5.133], [2.135, 8.165, 12.064], [6.892, 3.44, 6.993], [6.725, 9.986, 10.145], [9.544, 8.254, 8.089], [1.056, 6.641, 5.758], [9.326, 6.52, 10.321], [9.253, 9.094, 10.546], [0.7, 0.854, 10.587], [3.296, 7.754, 7.737], [2.926, 1.389, 6.612], [8.011, 1.134, 6.873], [8.878, 0.972, 11.624], [3.937, 4.088, 11.913], [10.473, 7.84, 5.576], [5.292, 7.533, 5.84], [9.605, 1.288, 6.844], [10.063, 10.273, 6.463], [5.443, 0.343, 9.475], [0.107, 3.94, 6.125], [7.954, 8.522, 5.986], [10.096, 2.412, 5.736], [6.05, 6.422, 12.093], [3.291, 2.337, 21.003], [8.518, 9.193, 20.922], [1.967, 4.069, 23.05], [8.686, 0.568, 24.432], [7.086, 2.213, 19.444], [4.685, 7.574, 22.857], [3.44, 0.57, 24.442], [6.1, 2.32, 23.331], [2.996, 0.714, 19.136], [1.937, 9.464, 19.401], [1.727, 2.294, 19.341], [9.937, 4.072, 22.846], [0.561, 2.424, 21.075], [9.936, 0.571, 22.85], [4.736, 2.323, 24.808], [5.852, 9.407, 21.186], [4.685, 0.574, 22.854], [0.853, 5.82, 23.332], [1.929, 6.284, 17.3], [0.602, 5.907, 21.235], [5.742, 0.529, 19.092], [9.934, 7.571, 22.847], [1.966, 7.572, 23.052], [8.241, 0.49, 19.216], [9.984, 2.323, 24.806], [7.544, 9.321, 24.856], [7.543, 5.816, 24.861], [7.01, 9.33, 19.501], [6.1, 9.32, 23.334], [2.911, 4.023, 19.14], [3.347, 5.775, 20.924], [2.293, 2.32, 24.867], [9.724, 7.543, 20.791], [9.642, 0.498, 20.715], [5.832, 5.755, 21.195], [2.294, 9.321, 24.866], [0.572, 9.215, 21.169], [3.438, 7.57, 24.444], [7.215, 0.57, 23.04], [4.686, 4.078, 22.856], [1.965, 0.57, 23.054], [4.328, 0.555, 16.577], [0.853, 2.32, 23.335], [5.866, 2.233, 21.139], [6.916, 5.759, 19.413], [8.507, 5.811, 20.738], [9.985, 9.316, 24.806], [8.689, 7.567, 24.433], [9.633, 4.078, 20.798], [7.542, 2.318, 24.855], [4.399, 0.646, 20.703], [4.382, 7.587, 20.784], [0.852, 9.319, 23.335], [1.958, 5.851, 19.35], [7.216, 4.07, 23.041], [3.34, 9.433, 20.96], [2.187, 9.236, 17.421], [0.312, 4.537, 19.241], [7.212, 7.568, 23.048], [3.438, 4.07, 24.443], [9.984, 5.818, 24.803], [8.688, 4.068, 24.431], [9.218, 0.761, 15.393], [6.519, 9.124, 17.321], [4.735, 5.821, 24.818], [2.956, 7.629, 19.374], [2.292, 5.821, 24.863], [4.375, 4.027, 20.705], [5.86, 7.549, 19.415], [8.522, 2.322, 20.928], [4.737, 9.323, 24.812], [6.098, 5.818, 23.339], [6.459, 1.242, 14.874], [10.209, 7.594, 13.163], [7.06, 1.67, 17.119], [9.725, 7.184, 17.731], [6.245, 7.354, 16.212], [2.325, 4.338, 12.1], [6.659, 6.063, 17.406], [10.358, 8.136, 16.443], [7.466, 9.549, 12.618], [8.21, 2.891, 13.705], [1.098, 8.535, 13.341], [8.385, 7.614, 18.825], [8.424, 3.826, 18.897], [7.934, 2.584, 12.044], [8.129, 2.031, 15.408], [0.474, 10.351, 13.081], [8.831, 3.388, 16.288], [4.662, 7.008, 15.718], [9.869, 3.957, 17.732], [0.392, 7.498, 19.093], [0.501, 0.482, 19.306], [5.86, 3.99, 19.262], [1.668, 7.841, 16.574], [9.596, 5.587, 17.1], [2.051, 8.091, 14.846], [5.948, 0.244, 16.45], [7.616, 6.008, 12.356], [7.319, 6.981, 14.949]]}, "structure_after_r2SCAN": {"cell_angstrom": [10.5, 10.5, 30.0], "elements": "Si Si O O Si O Si O Si Si O O O O O O Si O O Si O O Si O O O O O Si O O O O Si O O Si Si O O Si O Si Si O O Si Si O O O O O O Si O O O O O O O Si O O Si O Si Si O O Si O O O Hf Hf O Hf Hf O Hf Hf O O O O O O Hf O O O O O O O O O Hf Hf O O O Hf Hf O O O Hf O O O O Hf O Hf O O Hf Hf O Hf Hf Hf Hf O O O O O Hf O Hf O O O O O Hf O O O Hf O O O Ge Mo O O O O O Mo O O Ge Mo O O O Ge O O O Ge O O Mo O O", "tags": "1010111100011110001000011011000000011001111000111010100111000110000100011122122211121221221112212221211211121222212111221211212111222211212111221111111111111111111111111111", "positions_angstrom": [[0.81, 3.849, 11.874], [3.743, 7.962, 6.173], [1.254, 2.609, 17.498], [6.683, 7.696, 8.068], [8.899, 5.4, 11.448], [1.101, 7.735, 9.517], [6.087, 9.257, 13.427], [2.724, 5.636, 9.231], [7.82, 4.75, 7.226], [2.595, 2.684, 7.502], [5.491, 1.182, 6.339], [4.221, 2.623, 12.6], [8.317, 3.883, 10.965], [6.205, 9.276, 15.031], [5.622, 7.809, 12.827], [7.615, 5.301, 8.744], [2.109, 6.927, 8.482], [10.08, 1.79, 8.338], [6.047, 6.736, 10.469], [6.416, 6.373, 8.952], [4.412, 10.348, 8.301], [3.906, 3.559, 7.821], [4.159, 0.345, 6.765], [5.07, 10.493, 13.042], [4.967, 5.267, 12.469], [9.396, 4.462, 7.062], [6.51, 1.827, 11.722], [4.47, 0.78, 10.671], [6.806, 7.455, 6.456], [1.114, 6.364, 7.35], [6.284, 1.548, 8.836], [2.072, 2.208, 8.938], [2.573, 7.153, 5.32], [4.028, 4.717, 8.942], [5.128, 5.672, 8.289], [0.427, 3.467, 10.325], [9.96, 7.853, 9.623], [6.64, 1.864, 7.27], [7.368, 5.939, 6.2], [0.452, 2.428, 12.65], [0.164, 0.942, 12.062], [10.233, 4.977, 12.289], [8.035, 9.916, 11.166], [9.496, 8.738, 6.528], [3.752, 9.564, 5.873], [1.523, 3.654, 6.829], [5.022, 1.302, 12.109], [0.624, 2.074, 9.527], [4.366, 3.997, 10.343], [0.493, 5.216, 5.133], [2.759, 8.569, 11.827], [6.892, 3.44, 6.993], [6.764, 9.989, 10.139], [9.544, 8.254, 8.089], [1.056, 6.641, 5.758], [9.363, 6.475, 10.286], [9.266, 9.061, 10.545], [0.707, 0.83, 10.554], [3.296, 7.754, 7.737], [2.926, 1.389, 6.612], [8.011, 1.134, 6.873], [8.94, 0.932, 11.668], [3.967, 4.092, 11.918], [10.473, 7.84, 5.576], [5.292, 7.533, 5.84], [9.605, 1.288, 6.844], [10.063, 10.273, 6.463], [5.46, 0.331, 9.488], [0.107, 3.94, 6.125], [7.954, 8.522, 5.986], [10.096, 2.412, 5.736], [6.066, 6.442, 12.086], [3.987, 2.244, 20.807], [9.219, 9.091, 20.722], [2.679, 3.986, 22.847], [9.399, 0.485, 24.229], [7.8, 2.163, 19.253], [5.397, 7.49, 22.654], [4.152, 0.487, 24.238], [6.813, 2.236, 23.128], [3.685, 0.607, 18.957], [2.612, 9.362, 19.213], [2.434, 2.194, 19.155], [10.65, 3.989, 22.643], [1.273, 2.375, 20.862], [10.649, 0.488, 22.647], [5.448, 2.24, 24.605], [6.551, 9.364, 20.952], [5.398, 0.49, 22.651], [1.566, 5.737, 23.129], [2.521, 6.19, 17.068], [1.306, 5.82, 21.024], [6.386, 0.407, 18.744], [10.647, 7.488, 22.644], [2.678, 7.489, 22.849], [8.896, 0.408, 19.055], [10.696, 2.239, 24.603], [8.256, 9.238, 24.653], [8.256, 5.733, 24.658], [7.726, 9.212, 19.302], [6.813, 9.237, 23.131], [3.59, 3.942, 18.949], [4.027, 5.69, 20.729], [3.006, 2.237, 24.664], [10.421, 7.447, 20.602], [10.326, 0.412, 20.527], [6.52, 5.678, 20.989], [3.007, 9.238, 24.663], [1.271, 9.118, 20.958], [4.151, 7.487, 24.24], [7.928, 0.487, 22.837], [5.398, 3.994, 22.653], [2.678, 0.487, 22.85], [4.766, 0.533, 16.6], [1.565, 2.236, 23.132], [6.562, 2.105, 20.908], [7.605, 5.675, 19.216], [9.198, 5.733, 20.544], [10.697, 9.233, 24.603], [9.402, 7.483, 24.23], [10.346, 4.007, 20.604], [8.255, 2.234, 24.652], [5.085, 0.545, 20.506], [5.064, 7.493, 20.592], [1.564, 9.236, 23.132], [2.643, 5.769, 19.142], [7.928, 3.987, 22.838], [4.023, 9.334, 20.774], [2.833, 9.139, 17.222], [0.962, 4.523, 19.008], [7.925, 7.485, 22.845], [4.151, 3.987, 24.24], [10.697, 5.734, 24.6], [9.401, 3.984, 24.228], [9.519, 0.708, 14.994], [7.178, 9.06, 17.174], [5.448, 5.738, 24.615], [3.65, 7.537, 19.16], [3.005, 5.738, 24.66], [5.059, 3.949, 20.514], [6.536, 7.461, 19.22], [9.233, 2.257, 20.733], [5.45, 9.239, 24.609], [6.811, 5.734, 23.136], [6.798, 1.198, 14.96], [10.966, 7.475, 12.728], [7.639, 1.718, 17.06], [10.408, 7.074, 17.521], [6.672, 7.335, 16.159], [2.348, 4.324, 12.088], [7.292, 5.998, 17.207], [11.016, 8.036, 16.227], [7.513, 9.522, 12.623], [8.283, 2.997, 13.674], [1.661, 8.602, 13.109], [9.061, 7.516, 18.611], [9.108, 3.753, 18.7], [7.999, 2.57, 12.046], [8.521, 2.015, 15.305], [0.704, 10.283, 12.988], [9.56, 3.197, 16.103], [5.009, 7.03, 15.956], [10.552, 3.88, 17.528], [1.066, 7.414, 18.889], [1.185, 0.404, 19.122], [6.545, 3.919, 19.076], [2.338, 7.759, 16.34], [10.198, 5.488, 16.869], [2.626, 8.092, 14.59], [6.39, 0.237, 16.564], [7.63, 5.982, 12.274], [7.488, 6.996, 14.71]]}, "run_times": ["melt and quench of 2 cells with the learned potential PET-MAD, 64 runs (172 atoms): 2,213 to 8,244 s each on 4 vCPUs (AMD EPYC, Intel Xeon).", "r²SCAN relaxation, 128 runs (172 atoms): 115 to 1,035 s each on 16 vCPUs (AMD EPYC, Intel Xeon).", "HSE06 single point, 4 runs (172 atoms): 483 to 725 s each on 16 vCPUs (AMD EPYC, Intel Xeon)."]}